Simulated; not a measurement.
{"formula": "CrHfNbO6", "space_group": "P4_2nm", "property": "altermagnetism and spin splitting", "method": {"name": "r²SCAN+U (U = 1 eV on Cr)", "program": "dft", "known_error": "Its classing of a given order agreed with a second analysis for all 137 antiferromagnets in our tests, so it is as sure as the calculated order and structure."}, "notes": ["These values belong to the calculated collinear order, which may well not be the real one, and another order would have others.", "In the calculated order, spins are opposed in half of the Cr–Cr pairs at 4.71 Å and in half at 5.71 Å. The real crystal's pattern can be another.", "The values leave out spin–orbit coupling.", "The remaining notes are on the crystal's structure and ground state.", "In our tests on oxides, the gap in r²SCAN with a U missed measured ones by 0.5 eV on average, and was about as often too wide as too narrow.", "r²SCAN+U can choose the wrong magnetic order, or give one to a crystal that really has none."], "structure": {"cell": {"a": 4.714, "c": 9.263}, "sites": [["Cr", "2a", 0, 0, 0], ["Hf", "2a", 0, 0, 0.3306], ["Nb", "2a", 0, 0, 0.6657], ["O", "4c", 0.1889, 0.1889, 0.8331], ["O", "4c", 0.1985, 0.1985, 0.5079], ["O", "4c", 0.1997, 0.1997, 0.1618]], "relaxed_in": "r²SCAN+U (U = 1 eV on Cr)", "starting_structure": "a calculated one from the Alexandria database"}, "values": {"is_altermagnet": false, "largest_spin_moment_within_a_sphere_μB": 2.44, "best_other_order_less_best_altermagnet_meV_per_magnetic_atom": -0.9}, "ground_state": {"method": "r²SCAN+U", "program": "dft", "energy_above_hull_meV_per_atom": 31, "magnetic_order": "antiferromagnetic"}, "notes_on_the_results": {"notes": ["It isn't an altermagnet, since a translation takes one spin's atoms to the other's, which makes the two spins' bands the same at every k-point. Of the orders that were searched, the best altermagnet lies 0.9 meV per Cr higher."]}}